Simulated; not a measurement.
{"formula": "La5Pb4", "space_group": "Pnma", "property": "orbital make-up of the electronic states", "method": {"name": "r²SCAN, with Löwdin's projections of the states", "program": "our DFT code", "known_error": "In our tests on 61 crystals, our DFT code and VASP agreed within 0.05 eV on a centre and 1 point on a share nine times in ten, but another choice of orbitals often changes a share by 10 to 60% of itself, and typically moves a centre by 0.1 eV, or by 0.3 for an early metal's d and 0.7 for a metal's p."}, "notes": ["Our DFT code projects the states on free atoms' orbitals, made orthogonal by Löwdin's method, and our own script averages over energy, so counts and shares are approximate.", "A shell's centre is the mean energy of the middle 80% of its filled states, over all its element's atoms, and its marks are the means around their 10% and 90% points. Its count includes its share of the bonds, so a formally empty shell has one too.", "Energies are from the Fermi level, and states are counted down to −12 eV, or −17 for La 5d, Pb 6s and Pb 6p. A shell may have gaps between its marks, so its centre is a mean and needn't be a level. Weight in a distant band can pull a mark far out, and the centre too.", "Densities of states are of both spins, and are converged to about 5%, except beside narrow peaks and in dips. Those at the Fermi level are averaged over about 0.1 eV, so beside a steep edge they take in its tail.", "The rest of the states lies in shells that aren't named, such as most elements' outer s, or in no orbital, as between the atoms. Most metals' empty p shells aren't projected on, so their neighbours' counts and shares take in part of that weight.", "The d shell of La is wide enough to take in part of the neighbours' states, so its weight in the filled states and at the Fermi level can be too high.", "The f shell of La is empty in the free atom, so its count is mixed in from other states, and its weight in the filled states and at the Fermi level depends much on the projection.", "These states are calculated without spin–orbit coupling, which would split Pb 6p."], "caution": "The crystal's structure or ground state is in some doubt; see the notes after the results.", "structure": {"cell": {"a": 8.676, "b": 16.512, "c": 8.738}, "sites": [["La", "4c", 0.2282, 0.25, 0.0025], ["La", "8d", 0.0516, 0.1053, 0.6732], ["La", "8d", 0.102, 0.614, 0.8386], ["Pb", "4c", 0.0984, 0.25, 0.3778], ["Pb", "4c", 0.3545, 0.25, 0.6378], ["Pb", "8d", 0.2348, 0.0458, 0.0194]], "relaxed_in": "r²SCAN", "starting_structure": "a calculated one from the Materials Project"}, "values": {"filled_shells": {"La 5d": {"electrons_per_atom": 2.0, "centre_eV": -1.64, "lower_mark_eV": -6.2, "upper_mark_eV": -0.4}, "La 4f": {"electrons_per_atom": 0.1, "centre_eV": -1.03, "lower_mark_eV": -3.3, "upper_mark_eV": -0.3}, "Pb 6s": {"electrons_per_atom": 1.5, "centre_eV": -8.3, "lower_mark_eV": -9.2, "upper_mark_eV": -7.5}, "Pb 6p": {"electrons_per_atom": 2.9, "centre_eV": -1.52, "lower_mark_eV": -2.7, "upper_mark_eV": -0.6}}, "states_at_the_fermi_level_per_eV_per_atom": 0.37, "mean_states_per_eV_per_atom_in_ranges_from_the_fermi_level": {"−1.5 to 0 eV": 0.95, "−0.3 to 0 eV": 0.31, "0 to 0.3 eV": 0.63, "0 to 1.5 eV": 1.11}, "shares_at_the_fermi_level_percent": {"La 5d": 70, "Pb 6p": 19, "La 4f": 5, "Pb 6s": 1, "the rest": 4}, "states_at_the_fermi_level_per_eV_per_atom_of_its_element": {"La 5d": 0.46, "La 4f": 0.036, "Pb 6s": 0.01, "Pb 6p": 0.16}}, "ground_state": {"method": "r²SCAN", "program": "our DFT code", "energy_above_hull_meV_per_atom": 2, "magnetic_order": "ferromagnetic", "kind_of_order_is_decided_in_this_method": false}, "notes_on_the_results": {"notes": ["Within 1.5 eV of the Fermi level the density of states, per eV and atom and averaged over about 0.1 eV, is highest (3.69) at the upper end of that range. Within 1.5 eV of the Fermi level it is lowest (0.25) at −0.10 eV.", "The remaining notes are on the crystal's structure and ground state.", "The magnetic order is undecided, since a rougher run with opposed spins, which are slight within the atomic spheres, ended near or below parallel spins and wasn't followed up. DFT often gives a metal weak moments that the real one lacks, so this one's may not be real."]}, "run_times": {"this_property": ["Our DFT code, r²SCAN single point with density of states (36 atoms, 48 k-points, 256-point k-mesh for the density of states, spin-polarised): 16 min on 16 vCPUs (AMD EPYC)."]}}